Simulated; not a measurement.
{"formula": "Cs2Te2", "space_group": "Pbam", "property": "Bader charges", "method": {"name": "r²SCAN+rVV10, with Bader's analysis of the density", "program": "our DFT code", "known_error": "In our tests on over 100 crystals, our DFT code's and VASP's mean charges of an element differed by 0.01 e in the median, and by about 0.3 e at most, in perchlorates, where our DFT code's match a calculation with all the electrons."}, "notes": ["A Bader charge is not an oxidation state: in a salt it's usually smaller, and in an alloy it also counts how the atoms share the space.", "Our own script averages the atoms' charges, and gives any maximum of the density on a bond between two like atoms of a non-metal or metalloid to those atoms.", "The values leave out spin–orbit coupling.", "The remaining notes are on the crystal's structure and ground state.", "The gap in r²SCAN+rVV10 is typically 20 to 30% too narrow, by our tests."], "caution": "The crystal's structure or ground state is in some doubt; see the notes after the results.", "values": {"mean_charges_e": {"Cs": 0.75, "Te": -0.75}, "mean_basin_volumes_Å3": {"Cs": 37.3, "Te": 50.2}}, "structure": {"cell": {"a": 6.075, "b": 11.538, "c": 4.993}, "sites": [["Cs", "4g", 0.1645, 0.1379, 0], ["Te", "4h", 0.1374, 0.4024, 0.5]], "relaxed_in": "r²SCAN+rVV10", "starting_structure": "a calculated one from the Materials Project"}, "ground_state": {"method": "r²SCAN+rVV10", "program": "our DFT code", "energy_above_hull_meV_per_atom": 0, "magnetic_order": "none"}, "notes_on_the_results": {"notes": ["The remaining notes are on the crystal's structure and ground state.", "Only estimates put some other structures of this formula higher, so one may still be lower. They rest on stored DFT results in our DFT code's r²SCAN and VASP's r²SCAN, shifted by a fit to the scale of our DFT code's r²SCAN+rVV10. Only the shift depends on structures that a learned potential relaxed."]}, "run_times": {"this_property": ["Our DFT code, r²SCAN+rVV10 single point with Bader charges (8 atoms, 120 k-points): 19 s on 4 vCPUs (AMD EPYC)."]}}